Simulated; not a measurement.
{"formula": "BaCN2", "space_group": "R-3c", "property": "surface energy and band edges", "of": {"face": "(4 1 -5 0)", "termination": "N, with BaC (out of BaCN) at 0.36 Å, half a plane of N at 0.79 Å, Ba at 0.89 Å, C at 1.02 Å, N (out of BaCN) at 1.20 Å, BaC at 1.37 Å and N at 1.97 Å beneath it as cut"}, "method": {"name": "r²SCAN on a slab, with HSE06 for the band edges that are marked so", "program": "dft", "known_error": "In our tests on ten faces, ionisation energies were on average 0.4 eV off in HSE06 and 0.8 in r²SCAN, and up to 1.1 and 1.7 too low (MgO), and seven faces' affinities 0.3 and 0.4 eV off on average, and up to 0.9 and 1.2; the surface energy is untested."}, "notes": ["The band edges are the crystal's own, and leave out the face's states in the gap.", "The cut isn't flat, but goes round some atoms.", "The cut breaks 7.0 Ba–C (3.17 Å) and 7.0 Ba–N (2.88 Å) bonds per nm², for the two new faces together.", "The slab is bare and stoichiometric. A learned potential (PET-OMat) chose its cut and starting positions, from which r²SCAN relaxed it, with its middle held. A reconstruction may have been missed.", "The remaining notes are on the crystal's structure and ground state.", "A real form can lie above another if it is made at high pressure or temperature. DFT can also misrank two forms, as r²SCAN puts rutile above anatase, and hcp Co above bcc.", "The gap in r²SCAN is typically 20 to 30% too narrow, by our tests."], "structure": {"cell": {"a": 14.879, "c": 7.522}, "sites": [["Ba", "18e", 0.2084, 0, 0.25], ["C", "18e", 0.783, 0, 0.25], ["N", "36f", 0.0465, 0.2392, 0.8931]], "relaxed_in": "r²SCAN", "starting_structure": "a calculated one from the Materials Project", "slab": {"atoms": 144, "thickness_A": 16.9, "surface_cell": {"a": 7.52, "b": 22.87, "gamma": 83.7}}}, "values": {"surface_energy_J_per_m2": 0.25, "ionisation_energy_eV": 4.27, "electron_affinity_eV": 1.69, "ionisation_energy_hse06_eV": 4.76, "electron_affinity_hse06_eV": 1.48, "gap_at_face_eV": 2.42, "filled_surface_states_above_valence_top_eV": 0.15, "tensile_surface_stress_averaged_over_directions_N_per_m": 0.3, "outer_atoms_move_out_from_slab_middle_A": {"N": -0.19}}, "ground_state": {"method": "r²SCAN", "program": "dft", "energy_above_hull_meV_per_atom": 53, "magnetic_order": "none"}, "notes_on_the_results": {"notes": ["The remaining notes are on the crystal's structure and ground state.", "The crystal lies 53 meV per atom above another structure of this formula, one from our own calculations in space group I4/mcm."]}, "run_times": {"this_property": ["The learned potential PET-OMat, first guess at the structure, which DFT may not use (24 atoms): 10 s on 4 vCPUs (AMD EPYC).", "The learned potential PET-OMat, screening and relaxations of candidate slabs, 4 runs: from 1.9 min (at most 128 atoms, 1 face) to 9.4 min (at most 128 atoms, 14 faces) on 16 vCPUs, summing to 22 min.", "r²SCAN relaxation in a fixed cell, 7 runs (cell with vacuum): from 17 s (48 atoms, 6 k-points, 5 steps) to 5.5 min (96 atoms, 3 k-points, 21 steps) on 16 vCPUs, summing to 13 min.", "r²SCAN single point, 5 runs: from 22 s to 66 s (both of those: 24 atoms, 36 k-points) on 4 vCPUs, summing to 2.9 min.", "r²SCAN single point, 8 runs (cell with vacuum): from 11 s (72 atoms, 2 k-points) to 89 s (144 atoms, 3 k-points) on 16 vCPUs (Intel Xeon), summing to 5.5 min.", "r²SCAN single point with band energies, 3 runs (cell with vacuum): from 50 s (72 atoms, 9 k-points, bands at 20 k-points) to 3.6 min (120 atoms, 6 k-points, bands at 14 k-points) on 16 vCPUs (Intel Xeon), summing to 7.2 min.", "r²SCAN single point with band energies (24 atoms, 3×3×3 k-mesh, bands at 1 k-point): 20 s on 4 vCPUs (Intel Xeon).", "HSE06 single point with band energies (24 atoms, 3×3×3 k-mesh, bands at 2 k-points): 34 s on 16 vCPUs (Intel Xeon).", "HSE06 single point, 3 runs (cell with vacuum): from 55 s (48 atoms, 4 k-points) to 4.0 min (96 atoms, 2 k-points) on 16 vCPUs (Intel Xeon), summing to 6.2 min.", "Together these used 15 vCPU-hours.", "These runs were for 4 cuts of its faces together."]}}